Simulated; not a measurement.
{"title": "Sn dissolved in ZrN", "series": ["Guests in ZrN, between the sites", "Guests in ZrN, on the N site", "Guests in ZrN, on the Zr site", "Sn in conducting nitrides, between the sites", "Sn in conducting nitrides, on a metal's site", "Sn in conducting nitrides, on a non-metal's site"], "method": "Plane-wave PAW DFT in our DFT code, in a neutral periodic cell of the ideal crystal, of fixed size, at 0 K, with no zero-point energy or spin–orbit coupling. The learned potential PET-OMat-S 1.0 proposed starting structures, and gives none of the values. r²SCAN relaxed them with quicker settings: a 2×2×2 k-mesh, a smearing of 0.2 eV, coarser grids, larger cores for a host's late metals, and plane waves that fade out around 390 eV. r²SCAN's energies are single points at those structures, on a 6×6×6 mesh (interpolated from a coarser one) with that cutoff at 510 eV and a search for lower electronic and magnetic states, and are extrapolated from a smearing of 0.1 eV to none. PBEsol, RPBE and optB86b-vdW gave single points on the coarse mesh, with spin only where r²SCAN has moments and with those structures stretched to each one's own lattice, and take r²SCAN's correction for the mesh.", "definitions": "A solution energy is that of putting one guest atom in the crystal, and is positive where that costs energy. The guest comes from white (β) Sn. A removed host atom goes to a reservoir at either of two limits. Each is where the host meets that pure element (hexagonal close-packed Zr; N₂ gas) or, if that comes first, where the other element's vacancies cost nothing. Each method has its own limits, which are named as in r²SCAN. These are outer bounds, which ignore antisites, the host's other compounds and any that the guest would form. A relaxation volume is by how much the defect would swell a free crystal, from the cell's pressure. The strain energy is roughly what that swelling would take off the solution energy, and hasn't been taken off. A route's highest saddle includes the making of any vacancy, and so is its activation energy in equilibrium, along its easiest direction. Routes and sites that aren't listed aren't compared, and may be lower.", "known_errors": "These solution energies haven't been checked against measurements. Interstitials' barriers in compounds haven't been checked against measurements. In compounds, activation energies were on average 51% off the measured ones, and 9 of 10 were too high. That misses our mark for the values. In tests, a final mesh 1.6 times as dense moved 9 solution energies by 0.03 eV on average (0.9% of their size, and 0.06 eV at most). Cells of twice the size moved 15 solution energies by 0.05 eV on average (1.4% of their size, and 0.19 eV at most). VASP in our DFT code's place moved 9 solution energies by 0.01 eV on average (0.3% of their size, and 0.03 eV at most).", "host": {"name": "ZrN", "structure": "rock salt", "space_group": "Fm-3m (225)", "r²SCAN lattice constants, Å": [4.586, 4.586, 4.586], "r²SCAN bulk modulus, GPa": 262, "supercell": "128 sites, at least 12.97 Å from their images", "formation energy, eV per atom": {"r²SCAN": -1.94, "PBEsol": -1.94, "RPBE": -1.54, "optB86b-vdW": -1.95}, "r²SCAN mean Bader charges, e": {"Zr": 1.98, "N": -1.98}, "r²SCAN chemical potentials, in eV from the pure elements'": {"Zr-rich (where N vacancies cost nothing)": {"Zr": -0.4, "N": -3.48}, "N-rich (where Zr vacancies cost nothing)": {"Zr": -2.62, "N": -1.26}}}, "sites": {"on the Zr site": {"solution energy, eV": {"against pure Zr": {"r²SCAN": 6.35, "PBEsol": 6.25, "RPBE": 6.03, "optB86b-vdW": 6.28}, "Zr-rich (where N vacancies cost nothing)": {"r²SCAN": 5.95, "PBEsol": 5.78, "RPBE": 5.57, "optB86b-vdW": 5.89}, "N-rich (where Zr vacancies cost nothing)": {"r²SCAN": 3.73, "PBEsol": 2.81, "RPBE": 3.6, "optB86b-vdW": 3.07}}, "agreement": "r²SCAN, PBEsol, RPBE and optB86b-vdW put its value against pure Zr from 6.03 to 6.35 eV, a spread of 5% of r²SCAN's value.", "in r²SCAN": {"guest's nearest atoms' distances, Å": {"N": [2.26, 2.26, 2.26, 2.26, 2.26, 2.26]}, "guest's Bader charge, e": 1.85, "guest's Bader volume, Å³": 11.8, "guest's moment, μB": 0.0, "relaxation volume, Å³": 2.7, "those distances in the perfect crystal, Å": {"N": [2.29, 2.29, 2.29, 2.29, 2.29, 2.29]}, "guest's distance from the site, Å": 0.0, "largest move of a host atom, Å": 0.04, "strain energy of the fixed cell, eV": 0.0, "atoms around the guest (x y z from it, Å)": "N 0.00 0.00 2.26; N 0.00 -2.26 0.00; N -2.26 0.00 0.00; N 2.26 0.00 0.00; N 0.00 0.00 -2.26; N 0.00 2.26 0.00; Zr -2.32 2.32 0.00; Zr 0.00 2.32 -2.32; Zr 0.00 -2.32 2.32; Zr -2.32 0.00 2.32; Zr 2.32 -2.32 0.00; Zr 2.32 0.00 -2.32; Zr 0.00 -2.32 -2.32; Zr -2.32 -2.32 0.00; Zr 0.00 2.32 2.32; Zr -2.32 0.00 -2.32; Zr 2.32 2.32 0.00; Zr 2.32 0.00 2.32"}}, "on the N site": {"solution energy, eV": {"against pure N": {"r²SCAN": 10.19, "PBEsol": 10.09, "RPBE": 9.26, "optB86b-vdW": 10.06}, "Zr-rich (where N vacancies cost nothing)": {"r²SCAN": 6.71, "PBEsol": 6.69, "RPBE": 6.64, "optB86b-vdW": 6.56}, "N-rich (where Zr vacancies cost nothing)": {"r²SCAN": 8.93, "PBEsol": 9.67, "RPBE": 8.61, "optB86b-vdW": 9.38}}, "agreement": "r²SCAN, PBEsol, RPBE and optB86b-vdW put its value against pure N from 9.26 to 10.19 eV, a spread of 9% of r²SCAN's value.", "in r²SCAN": {"guest's nearest atoms' distances, Å": {"Zr": [2.55, 2.55, 2.55, 2.55, 2.55, 2.55], "N": [3.3, 3.3, 3.3, 3.3, 3.3, 3.3, 3.3, 3.3, 3.3, 3.3, 3.3, 3.3]}, "guest's Bader charge, e": -1.41, "guest's Bader volume, Å³": 22.2, "guest's moment, μB": 0.0, "relaxation volume, Å³": 23.3, "those distances in the perfect crystal, Å": {"Zr": [2.29, 2.29, 2.29, 2.29, 2.29, 2.29]}, "guest's distance from the site, Å": 0.0, "largest move of a host atom, Å": 0.26, "strain energy of the fixed cell, eV": 0.29, "atoms around the guest (x y z from it, Å)": "Zr 2.55 0.00 0.00; Zr 0.00 0.00 -2.55; Zr 0.00 -2.55 0.00; Zr 0.00 0.00 2.55; Zr -2.55 0.00 0.00; Zr 0.00 2.55 0.00; N 2.33 2.33 0.00; N -2.33 0.00 -2.33; N -0.01 2.33 2.33; N 0.00 -2.34 -2.33; N 2.33 -0.01 2.33; N -2.33 -2.33 0.01; N 0.00 2.34 -2.34; N 2.34 0.00 -2.34; N -2.34 2.34 0.00; N -2.34 0.00 2.34; N 2.34 -2.34 0.00; N 0.00 -2.34 2.34"}}, "added, as an interstitial": {"solution energy, eV": {"r²SCAN": 12.28, "PBEsol": 12.31, "RPBE": 11.83, "optB86b-vdW": 12.17}, "agreement": "r²SCAN, PBEsol, RPBE and optB86b-vdW put it from 11.83 to 12.31 eV, a spread of 4% of r²SCAN's value.", "in r²SCAN": {"form": "The guest is on a site of N, 0.2 Å from its centre. An atom of N lies off the sites, 2.02 Å from the guest.", "guest's nearest atoms' distances, Å": {"N": [2.02], "Zr": [2.52, 2.52, 2.53]}, "guest's Bader charge, e": -0.66, "guest's Bader volume, Å³": 19.6, "guest's moment, μB": 0.0, "relaxation volume, Å³": 32.3, "atoms around the guest (x y z from it, Å)": "N 1.17 1.17 -1.16; Zr 0.18 -2.51 -0.17; Zr -2.51 0.18 -0.17; Zr 0.17 0.17 2.51; Zr 0.11 0.11 -2.63; Zr 2.63 0.12 -0.09; Zr 0.12 2.63 -0.09; N -2.21 -2.21 -0.12; N -2.21 0.13 2.21; N 0.13 -2.21 2.21; N 0.13 -2.21 -2.47; N -2.21 0.13 -2.47; N -2.21 2.48 -0.12; N 2.48 -2.21 -0.12; N 0.13 2.47 2.22; N 2.47 0.13 2.22", "strain energy of the fixed cell, eV": 0.55}}}, "compared": {"Zr-rich (where N vacancies cost nothing)": {"lowest of these sites": {"r²SCAN": "Zr site", "PBEsol": "Zr site", "RPBE": "Zr site", "optB86b-vdW": "Zr site"}, "each route's highest saddle over the guest on its lowest site, eV": {"as an interstitial": {"r²SCAN": 9.33, "PBEsol": 9.54, "RPBE": 9.0, "optB86b-vdW": 9.22}, "by N vacancies": {"r²SCAN": 3.64, "PBEsol": 3.92, "RPBE": 3.68, "optB86b-vdW": 3.62}}, "lowest of these routes": {"r²SCAN": "by N vacancies", "PBEsol": "by N vacancies", "RPBE": "by N vacancies", "optB86b-vdW": "by N vacancies"}}, "N-rich (where Zr vacancies cost nothing)": {"lowest of these sites": {"r²SCAN": "Zr site", "PBEsol": "Zr site", "RPBE": "Zr site", "optB86b-vdW": "Zr site"}, "each route's highest saddle over the guest on its lowest site, eV": {"as an interstitial": {"r²SCAN": 11.55, "PBEsol": 12.52, "RPBE": 10.97, "optB86b-vdW": 12.04}, "by N vacancies": {"r²SCAN": 10.29, "PBEsol": 12.84, "RPBE": 9.59, "optB86b-vdW": 12.08}}, "lowest of these routes": {"r²SCAN": "by N vacancies", "PBEsol": "as an interstitial", "RPBE": "by N vacancies", "optB86b-vdW": "as an interstitial"}}}, "run_times": ["r²SCAN relaxation of the perfect supercell, in our DFT code (128 atoms): 57 s on 16 vCPUs (AMD EPYC).", "r²SCAN single points at the full cutoff, on the fine mesh with a search for lower electronic states, and on the coarse mesh, in our DFT code, 7 runs (128 to 129 atoms): 799 to 2,006 s each on 16 vCPUs (AMD EPYC, Intel Xeon).", "single points in PBEsol, RPBE, optB86b-vdW, in our DFT code, 4 runs (128 to 129 atoms): 121 to 840 s each on 8 vCPUs (AMD EPYC, Intel Xeon).", "relaxations of a reference crystal or molecule in each functional, in our DFT code, 8 runs (2 to 4 atoms): 6 to 29 s each on 8 vCPUs (AMD EPYC).", "a search for single sites' forms with the learned potential PET-OMat-S 1.0, which only proposes structures, 2 runs (128 atoms): 98 to 105 s each on 4 vCPUs (AMD EPYC).", "r²SCAN relaxations of one site, in our DFT code, 2 runs (128 atoms): 194 to 212 s each on 8 vCPUs (Intel Xeon).", "a search for forms and paths with the learned potential PET-OMat-S 1.0, which only proposes structures (129 atoms): 1,193 s on 8 vCPUs (Intel Xeon).", "a stretch of the search for the lowest path, which is many r²SCAN relaxations and elastic bands, in our DFT code, 3 runs (129 atoms): 2,346 to 2,812 s each on 16 vCPUs (Intel Xeon)."]}